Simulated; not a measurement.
{"formula": "Ta2Nb3C4", "space_group": "C2/m", "property": "relaxed structure and formation energy", "method": {"name": "r²SCAN", "program": "dft", "known_error": "On alloys and other crystals with few anions or none in our tests, it missed measured formation enthalpies by 0.05 eV per atom and volumes by 1.5% on average. Its competing phases and elements may have used one too. Put on one zero, their energies agreed within 0.13 meV per atom in nine of ten, but about one magnetic run in fifty ended in another state."}, "notes": ["A learned potential took the relaxation's first steps, and DFT finished it. No distortion of lower symmetry was looked for, except any that an order of spins or orbitals brings, so the crystal may be unstable against one.", "The values with spin–orbit coupling rest on a further run, with no atom moved. All the others leave it out.", "The hull is built from a list of measured and predicted phases of these elements, in the same method. Most of those were relaxed by a learned potential and then loosely by DFT, which in a few left the potential's cell as it was.", "In our tests the cohesive energies of 22 transition metals missed by 0.4 eV per atom on average, and a compound carries its elements' errors in proportion.", "The states at the Fermi level are averaged over about 0.1 eV.", "A label such as Nb1 counts that element's sites, in the structure's order.", "The formation energy is relative to bcc Ta, bcc Nb and graphite.", "Our list of phases has no other structure of this formula, so none was compared."], "values": {"formation_energy_eV_per_atom": -0.672, "energy_above_hull_meV_per_atom": 33, "cohesive_energy_eV_per_atom": 7.97, "band_gap_eV": 0.0, "states_at_fermi_level_per_eV_per_atom": 0.28, "unenhanced_sommerfeld_coefficient_mJ_per_K2_per_mol_of_atoms": 0.65, "density_g_per_cm3": 10.37, "volume_Å3_per_atom": 12.25, "magnetic_order": "none", "formation_energy_with_spin_orbit_eV_per_atom": -0.672, "band_gap_with_spin_orbit_eV": 0.0, "states_at_fermi_level_with_spin_orbit_per_eV_per_atom": 0.27, "dimensions_of_bonding": 3, "is_polar": false, "nearest_neighbours_Å": {"Ta–C": 2.14, "Nb–C": 2.16}, "neighbours": {"Ta": "4 C (2 at 2.14 and 2 at 2.20 Å), 7 Nb at 3.04 to 3.23 Å and 5 Ta (2 at 3.08, 2 at 3.16 and 1 at 3.34 Å)", "Nb1": "6 C (2 at 2.23 and 4 at 2.24 Å), 4 Ta at 3.09 Å and 8 Nb (4 at 3.10, 2 at 3.16 and 2 at 3.18 Å) [NbC₆ octahedron]", "Nb2": "5 C (1 at 2.16, 2 at 2.24 and 2 at 2.25 Å), 5 Ta (1 at 3.04, 2 at 3.21 and 2 at 3.23 Å) and 7 Nb at 3.10 to 3.18 Å", "C1": "3 Ta (2 at 2.14 and 1 at 2.20 Å) and 3 Nb (1 at 2.23 and 2 at 2.25 Å)", "C2": "5 Nb (1 at 2.16 and 4 at 2.24 Å) and 1 Ta at 2.20 Å"}, "lowest_mixture_of_other_formulas": [{"formula": "Nb6C5", "space_group": "C2/m", "share_of_atoms": 0.611, "formation_energy_eV_per_atom": -0.699, "structure_is_from": "the Materials Project"}, {"formula": "Ta4C3", "space_group": "R-3m", "share_of_atoms": 0.389, "formation_energy_eV_per_atom": -0.715, "structure_is_from": "our own calculations"}], "energy_above_that_mixture_meV_per_atom": 33}, "structure": {"cell": {"a": 10.423, "b": 3.164, "c": 7.719, "beta": 120}, "sites": [["Ta", "4i", 0.3959, 0, 0.6084], ["Nb", "2a", 0, 0, 0], ["Nb", "4i", 0.2053, 0, 0.8045], ["C", "4i", 0.1994, 0, 0.3062], ["C", "4i", 0.3987, 0, 0.0999]], "relaxed_in": "r²SCAN", "before_relaxation": {"source": "a calculated one from the Alexandria database", "space_group": "C2/m", "cell": {"a": 10.484, "b": 3.177, "c": 7.767, "beta": 120.04}, "sites": [["Ta", "4i", 0.3957, 0, 0.6085], ["Nb", "2a", 0, 0, 0], ["Nb", "4i", 0.2056, 0, 0.8045], ["C", "4i", 0.1997, 0, 0.3066], ["C", "4i", 0.399, 0, 0.1011]]}}, "notes_on_the_results": {"notes": ["No lower state came from starting with parallel spins."]}, "run_times": {"relaxation_and_ground_state": ["The learned potential PET-MAD, first guess at the structure, which DFT may not use (9 atoms): 9 s on 4 vCPUs (Intel Xeon).", "r²SCAN single point, 4 runs (9 atoms): from 7 s to 13 s (both of those: 300 k-points, spin-polarised, light settings) on 4 vCPUs, summing to 36 s.", "r²SCAN single point (9 atoms, 800 k-points): 6 s on 16 vCPUs (AMD EPYC).", "r²SCAN relaxation (9 atoms, 400 k-points, 5 steps): 3 s on one H100 GPU.", "r²SCAN single point with band energies (9 atoms, 432 k-points, bands at 571 k-points): 18 s on 4 vCPUs (AMD EPYC 9R45).", "r²SCAN single point with density of states (9 atoms, 180 k-points, 1,440-point k-mesh for the density of states): 20 s on 4 vCPUs (Intel Xeon 6975P-C).", "r²SCAN+SOC single point with density of states (9 atoms, 180 k-points, 1,440-point k-mesh for the density of states): 41 s on 16 vCPUs (AMD EPYC).", "Together these used 18 vCPU-minutes and 3 s of an H100."]}}